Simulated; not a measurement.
{"material": "amorphous SiO₂/largely crystalline HfO₂ with an oxide layer of 75% V and 25% Nb", "family": "dipole layers between amorphous silica and largely crystalline hafnia", "design": {"dopant": "V", "codopant": "Nb", "share": 25}, "added_cations_1e14_per_cm2": {"Nb": 1.81, "V": 5.44}, "method": "Learned potentials made this structure. NEP89 quenched the two films, and PET-MAD relaxed them, and then, with every mass set to 25 u, melted the middle of the stack at 5000 K, held it at 3200 K for 4.5 ps, cooled it to 1400 K in 9 ps and then to 100 K, and relaxed it. r²SCAN at 500 eV (PAW, Γ point, dipole correction) then relaxed it for up to 12 steps, towards 0.12 eV/Å. Atoms tagged 0 stayed where the potentials put them, and those tagged 2 moved as one body. The undoped stacks' and crystalline oxides' values were calculated beforehand in the DFT code, with the same PAW files. A threshold shift is the vacuum step of a blank, which is the same stack with a layer of HfO₂, less this stack's.", "check_against_measurements": "This method missed its check: for six elements, differences between mean shifts were 0.32 V off, where 0.25 was allowed and predicting no change gives 0.44. That supports a large change's direction, and not its size. The other quantities are unchecked. No measured shift was compared for Nb. No measured shift was compared for V.", "limits": "There is no silicon channel, gate metal or fixed charge, and the layer was put at the interface by hand. The potentials have no explicit long-range electrostatics. PET-MAD's energies favour large dipoles more than r²SCAN's do, so it probably exaggerates differences between layers. The slab's free faces can set its gap. The melt's height is fixed by an assumed volume for each oxide, which the added thickness mostly repeats.", "note": "This is one small glass. Its step scatters from glass to glass by 0.6 to 1.2 V, depending on the layer, so only the mean of many is a prediction. A state's shares are as the DFT code divides it among the atoms, and another division would give other shares.", "zero_of_the_shifts": "The blank only adds HfO₂ to HfO₂, which should shift nothing, yet its vacuum step lies 0.26 ± 0.05 V from that of the stack with no layer, for an unknown cause. So the zero of these shifts is unsure by about that much, and those from the blank were mostly more negative than the measured ones.", "threshold_shift_of_all_cells_V": {"mean": -0.271, "standard_error": 0.072, "cells": 125, "mean_from_the_stack_with_no_layer": -0.012}, "r2SCAN": {"vacuum_step_hafnia_less_silica_eV": -1.899, "slab_gap_eV": 2.047, "highest_filled_state_shares": {"O": 0.95, "Si": 0.0, "Hf": 0.02, "V": 0.03, "Nb": 0.0}, "lowest_empty_state_shares": {"O": 0.24, "Si": 0.0, "Hf": 0.02, "V": 0.73, "Nb": 0.01}, "threshold_shift_V": 0.238, "largest_force_left_eV_per_angstrom": 0.107, "dopants": {"Nb": {"effective_coordination_number": 4.24, "oxygen_bond_angstrom": 1.874, "share_of_its_oxygens_on_Si": 0.22, "share_of_its_oxygens_on_Hf": 0.44}, "V": {"effective_coordination_number": 4.05, "oxygen_bond_angstrom": 1.746, "share_of_its_oxygens_on_Si": 0.16, "share_of_its_oxygens_on_Hf": 0.52}}, "Si_O_Si_bridges": 45, "oxygens_on_one_Si": 6, "O_O_bonds": 0}, "structure_from_the_learned_potentials": {"cell_angstrom": [10.5, 10.5, 30.0], "elements": "O O O O O O Si O O O O Si O Si O O O O O O Si Si O O O Si O O Si Si O O Si O O O Si Si O O O Si O Si O Si O O O O O Si Si Si O O Si Si O Si O Si O Si O O O Si O O O Si O Hf Hf O O Hf O Hf Hf O O Hf O O Hf O O O O O Hf Hf Hf O O O O O O Hf O Hf O O O Hf O Hf O Hf Hf Hf O O Hf O O O O O O Hf O O O O O O O O Hf O O O Hf Hf O O Hf Hf O O V O O V O V O O O O O O Nb O O O V O Nb V O O O O V O O O", "tags": "0111001010010010101010111001010000101100101101000110011100100100110111011222112211222222211111112221222212221112211111212111122211211221212221111111111111111111111111111111", "positions_angstrom": [[5.513, 0.102, 5.583], [9.714, 0.626, 9.912], [8.074, 7.158, 12.089], [6.073, 7.191, 10.553], [1.048, 9.253, 6.346], [4.401, 6.578, 8.471], [4.321, 3.635, 9.673], [0.268, 1.223, 5.542], [9.876, 0.66, 12.584], [9.171, 1.807, 7.528], [7.974, 6.078, 5.413], [4.889, 2.134, 12.183], [6.774, 4.021, 6.392], [9.333, 6.546, 8.155], [7.986, 9.942, 11.641], [2.059, 8.61, 8.66], [10.396, 0.139, 15.283], [5.366, 3.629, 8.473], [10.084, 8.771, 11.156], [2.837, 3.448, 9.033], [5.066, 7.733, 9.422], [8.251, 4.642, 6.192], [4.254, 4.91, 10.691], [9.372, 6.645, 9.775], [5.199, 6.183, 12.766], [6.03, 10.327, 8.597], [4.247, 4.987, 6.429], [6.206, 0.23, 10.11], [10.263, 1.562, 8.68], [2.436, 8.76, 10.243], [8.074, 7.434, 7.6], [4.642, 2.486, 6.174], [9.298, 1.867, 5.908], [9.106, 3.44, 5.47], [1.585, 1.067, 13.516], [2.879, 0.58, 6.082], [6.49, 10.439, 11.664], [1.519, 6.025, 11.658], [4.71, 0.629, 8.056], [7.489, 8.835, 5.487], [3.804, 0.981, 12.459], [4.408, 0.924, 6.466], [2.007, 7.396, 10.99], [2.255, 0.936, 12.04], [7.22, 0.104, 7.543], [4.194, 5.01, 12.318], [5.75, 8.758, 8.36], [9.016, 5.047, 7.581], [2.831, 7.26, 6.526], [1.838, 2.269, 11.197], [1.988, 10.109, 11.088], [1.318, 0.357, 6.462], [1.547, 7.996, 7.252], [1.555, 3.37, 10.036], [2.643, 5.443, 12.711], [1.3, 4.848, 10.592], [7.268, 7.373, 6.167], [4.265, 6.544, 6.849], [6.275, 1.333, 12.473], [5.257, 3.793, 6.861], [1.049, 0.831, 7.999], [9.487, 7.252, 11.283], [5.643, 7.14, 6.207], [7.098, 10.354, 5.931], [4.787, 2.42, 10.603], [4.037, 8.704, 10.221], [0.276, 7.023, 7.535], [0.033, 1.125, 13.99], [8.181, 5.396, 15.377], [0.211, 2.984, 9.261], [8.124, 0.929, 5.27], [9.498, 10.288, 11.286], [6.209, 8.711, 17.181], [0.474, 1.92, 24.3], [0.474, 7.175, 24.298], [5.726, 3.073, 24.721], [9.388, 9.807, 18.092], [5.82, 3.609, 19.29], [9.228, 8.324, 24.723], [9.225, 9.76, 23.194], [0.591, 1.081, 20.6], [9.199, 9.922, 20.878], [2.219, 8.322, 24.724], [7.474, 7.176, 24.303], [7.473, 0.67, 22.713], [3.973, 0.67, 22.711], [2.224, 4.509, 23.201], [5.724, 8.324, 24.73], [9.224, 5.882, 24.671], [5.736, 4.819, 21.023], [3.955, 2.244, 18.885], [5.777, 7.341, 20.695], [2.14, 3.684, 19.313], [2.308, 8.815, 19.328], [5.629, 8.84, 19.237], [1.62, 8.761, 17.233], [7.477, 3.397, 22.907], [3.974, 5.922, 22.716], [0.477, 5.913, 22.718], [7.473, 4.964, 19.068], [0.476, 3.387, 22.909], [3.973, 7.173, 24.302], [5.721, 0.632, 24.668], [2.223, 9.758, 23.193], [7.494, 2.467, 19.048], [0.474, 8.637, 22.9], [2.227, 5.88, 24.673], [5.726, 4.513, 23.197], [9.428, 3.622, 17.205], [3.979, 0.926, 20.595], [3.964, 7.635, 19.032], [5.724, 9.761, 23.199], [9.228, 4.511, 23.2], [7.47, 6.193, 20.627], [2.226, 7.337, 20.784], [9.224, 4.777, 21.039], [9.228, 3.569, 19.322], [5.712, 10.043, 21.03], [2.222, 3.069, 24.729], [7.057, 10.36, 18.885], [3.974, 3.396, 22.912], [2.302, 2.162, 20.806], [2.273, 10.04, 21.078], [3.996, 6.251, 20.577], [2.242, 4.838, 21.042], [9.223, 0.63, 24.667], [3.975, 8.644, 22.914], [0.473, 0.663, 22.715], [3.968, 10.101, 19.06], [5.677, 2.113, 20.76], [7.473, 5.923, 22.719], [5.365, 3.797, 17.266], [7.12, 7.101, 15.899], [9.224, 3.072, 24.726], [5.722, 5.882, 24.671], [9.22, 7.317, 21.034], [7.474, 1.926, 24.296], [0.504, 6.217, 20.656], [7.473, 8.644, 22.912], [2.223, 0.628, 24.665], [3.973, 1.922, 24.297], [7.391, 1.004, 20.517], [9.221, 1.98, 20.769], [0.49, 2.496, 19.098], [2.275, 6.005, 15.436], [1.958, 1.0, 16.853], [2.604, 3.597, 17.188], [4.334, 5.123, 16.945], [3.838, 5.08, 15.246], [3.357, 2.025, 17.119], [7.769, 7.843, 19.182], [5.718, 9.13, 12.276], [6.601, 7.654, 14.137], [0.279, 7.891, 19.307], [0.023, 6.372, 12.202], [1.031, 10.465, 19.01], [9.595, 4.174, 15.518], [0.625, 5.188, 15.33], [7.56, 0.501, 16.185], [2.69, 6.214, 17.067], [7.705, 9.767, 17.144], [4.646, 3.56, 12.928], [0.596, 10.199, 17.046], [9.244, 8.604, 19.699], [0.501, 4.99, 19.107], [9.938, 2.604, 14.415], [4.36, 1.74, 15.938], [5.518, 6.309, 16.924], [6.359, 7.484, 12.384], [3.985, 4.911, 19.04], [2.246, 7.42, 14.724], [8.509, 8.426, 16.211]]}, "structure_after_r2SCAN": {"cell_angstrom": [10.5, 10.5, 30.0], "elements": "O O O O O O Si O O O O Si O Si O O O O O O Si Si O O O Si O O Si Si O O Si O O O Si Si O O O Si O Si O Si O O O O O Si Si Si O O Si Si O Si O Si O Si O O O Si O O O Si O Hf Hf O O Hf O Hf Hf O O Hf O O Hf O O O O O Hf Hf Hf O O O O O O Hf O Hf O O O Hf O Hf O Hf Hf Hf O O Hf O O O O O O Hf O O O O O O O O Hf O O O Hf Hf O O Hf Hf O O V O O V O V O O O O O O Nb O O O V O Nb V O O O O V O O O", "tags": "0111001010010010101010111001010000101100101101000110011100100100110111011222112211222222211111112221222212221112211111212111122211211221212221111111111111111111111111111111", "positions_angstrom": [[5.513, 0.102, 5.583], [9.73, 0.609, 9.906], [8.142, 7.086, 12.04], [6.143, 7.165, 10.5], [1.048, 9.253, 6.346], [4.401, 6.578, 8.471], [4.327, 3.62, 9.666], [0.268, 1.223, 5.542], [10.065, 0.503, 12.567], [9.171, 1.807, 7.528], [7.974, 6.078, 5.413], [4.967, 2.081, 12.13], [6.774, 4.021, 6.392], [9.333, 6.546, 8.155], [8.062, 9.924, 11.679], [2.059, 8.61, 8.66], [10.72, 0.092, 15.238], [5.366, 3.629, 8.473], [10.117, 8.706, 11.064], [2.837, 3.448, 9.033], [5.097, 7.716, 9.409], [8.251, 4.642, 6.192], [4.26, 4.888, 10.686], [9.419, 6.558, 9.768], [5.312, 6.108, 12.714], [6.03, 10.327, 8.597], [4.247, 4.987, 6.429], [6.271, 0.195, 10.111], [10.263, 1.562, 8.68], [2.47, 8.689, 10.23], [8.074, 7.434, 7.6], [4.642, 2.486, 6.174], [9.298, 1.867, 5.908], [9.106, 3.44, 5.47], [1.779, 1.062, 13.454], [2.879, 0.58, 6.082], [6.558, 10.402, 11.663], [1.582, 5.972, 11.687], [4.71, 0.629, 8.056], [7.489, 8.835, 5.487], [3.923, 0.87, 12.306], [4.408, 0.924, 6.466], [2.066, 7.302, 10.945], [2.359, 0.857, 11.956], [7.22, 0.104, 7.543], [4.264, 4.96, 12.309], [5.75, 8.758, 8.36], [9.016, 5.047, 7.581], [2.831, 7.26, 6.526], [1.897, 2.167, 11.117], [2.006, 10.021, 11.074], [1.318, 0.357, 6.462], [1.547, 7.996, 7.252], [1.568, 3.322, 10.035], [2.728, 5.422, 12.748], [1.319, 4.749, 10.695], [7.268, 7.373, 6.167], [4.265, 6.544, 6.849], [6.358, 1.311, 12.455], [5.257, 3.793, 6.861], [1.049, 0.831, 7.999], [9.555, 7.188, 11.256], [5.643, 7.14, 6.207], [7.098, 10.354, 5.931], [4.862, 2.411, 10.562], [4.068, 8.653, 10.238], [0.276, 7.023, 7.535], [0.236, 1.051, 13.927], [8.513, 5.354, 15.247], [0.207, 2.982, 9.268], [8.124, 0.929, 5.27], [9.566, 10.225, 11.255], [6.665, 8.637, 17.01], [0.998, 1.809, 24.07], [0.998, 7.064, 24.068], [6.25, 2.962, 24.492], [9.918, 9.609, 17.866], [6.33, 3.484, 19.045], [9.752, 8.213, 24.493], [9.749, 9.648, 22.964], [1.096, 0.964, 20.384], [9.746, 9.812, 20.64], [2.743, 8.211, 24.494], [7.998, 7.065, 24.073], [7.997, 0.559, 22.484], [4.497, 0.559, 22.481], [2.748, 4.398, 22.971], [6.248, 8.213, 24.501], [9.748, 5.771, 24.442], [6.245, 4.701, 20.789], [4.462, 2.084, 18.62], [6.304, 7.222, 20.485], [2.635, 3.551, 19.083], [2.833, 8.68, 19.099], [6.146, 8.72, 19.049], [2.165, 8.651, 17.02], [8.001, 3.286, 22.677], [4.498, 5.81, 22.486], [1.001, 5.802, 22.489], [7.969, 4.83, 18.848], [1.0, 3.276, 22.679], [4.497, 7.061, 24.073], [6.245, 0.521, 24.438], [2.747, 9.646, 22.963], [7.999, 2.33, 18.829], [0.998, 8.526, 22.67], [2.751, 5.769, 24.443], [6.25, 4.402, 22.967], [9.84, 3.538, 17.021], [4.484, 0.811, 20.358], [4.486, 7.502, 18.831], [6.248, 9.65, 22.969], [9.752, 4.4, 22.97], [7.989, 6.072, 20.398], [2.735, 7.22, 20.562], [9.734, 4.67, 20.815], [9.73, 3.444, 19.114], [6.224, 9.94, 20.817], [2.746, 2.958, 24.499], [7.629, 10.197, 18.718], [4.498, 3.284, 22.682], [2.813, 2.052, 20.574], [2.784, 9.93, 20.85], [4.509, 6.121, 20.358], [2.756, 4.722, 20.814], [9.747, 0.519, 24.437], [4.499, 8.533, 22.684], [0.997, 0.552, 22.485], [4.488, 9.964, 18.847], [6.174, 2.002, 20.52], [7.997, 5.812, 22.489], [5.787, 3.673, 17.032], [7.444, 7.047, 15.729], [9.748, 2.961, 24.496], [6.246, 5.771, 24.441], [9.732, 7.214, 20.821], [7.998, 1.815, 24.066], [1.012, 6.106, 20.428], [7.997, 8.533, 22.682], [2.747, 0.516, 24.435], [4.497, 1.811, 24.067], [7.904, 0.893, 20.305], [9.731, 1.872, 20.569], [0.983, 2.361, 18.866], [2.624, 5.905, 15.299], [2.531, 0.871, 16.591], [3.071, 3.472, 16.96], [4.738, 5.014, 16.757], [4.227, 5.041, 15.073], [3.898, 1.941, 16.831], [8.305, 7.672, 18.92], [5.784, 9.083, 12.251], [6.729, 7.607, 14.066], [0.791, 7.755, 19.07], [0.093, 6.359, 12.223], [1.557, 10.364, 18.788], [9.914, 4.126, 15.345], [0.988, 5.077, 15.172], [8.015, 0.432, 16.048], [3.08, 6.06, 16.94], [8.209, 9.646, 16.932], [4.668, 3.487, 12.892], [1.148, 10.104, 16.869], [9.753, 8.478, 19.456], [1.006, 4.858, 18.896], [10.125, 2.533, 14.274], [4.82, 1.736, 15.564], [5.916, 6.203, 16.815], [6.433, 7.434, 12.313], [4.472, 4.769, 18.83], [2.572, 7.353, 14.671], [8.903, 8.34, 15.923]]}, "run_times": ["melt and quench of 2 cells with the learned potential PET-MAD, 64 runs (172 atoms): 3,737 to 7,446 s each on 4 vCPUs (AMD EPYC, Intel Xeon).", "r²SCAN relaxation, 128 runs (172 atoms): 113 to 1,363 s each on 16 vCPUs (AMD EPYC, Intel Xeon).", "HSE06 single point, 4 runs (172 atoms): 660 to 1,230 s each on 16 vCPUs (AMD EPYC, Intel Xeon)."]}